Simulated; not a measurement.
{"material": "amorphous Ge₂₂Te₆₃Se₁₅", "family": "infrared chalcogenide glasses", "design": {"base": "Te", "second": "Ge", "second_percent": 22, "third": "Se", "third_percent": 15, "fourth": null, "fourth_percent": 0}, "nominal_atomic_percent": {"Ge": 22.0, "Se": 15.0, "Te": 63.0}, "method": "One cell of this glass, which learned potentials quenched from the melt and DFT then relaxed. One cell's values scatter about the glass's. The melts were cooled under a load, which was chosen to bring six trial glasses near their measured densities. So fast a quench leaves more disorder than a real glass has, and the composition may really crystallise or unmix. VASP then calculated the cells in r²SCAN+rVV10 at one k-point, without spin. A cell counts as relaxed if no force is over 0.15 eV/Å. A learned potential proposes how the ions follow a strain or a field, and directions in which it slides are pinned. That can leave one cell's modulus a fifth too high. The moduli are Voigt's averages, an upper bound. Neighbours are counted within 0.4 Å of the sum of their covalent radii but not across four-membered rings, and their means are over the atoms. The mean bond length averages each kind of bond's median. The formation energy is from the elements' crystals and molecules, whose runs had their own cutoff and k-meshes, with no correction. The electrons' responses are plain r²SCAN's. The spectrum is of independent electrons on a finer mesh, with the empty bands raised by HSE06's shift. Tauc's line is fitted where α is 100,000 to 400,000 per cm. The index is at 1550 nm, from that spectrum alone. The index leaves out the defects' absorption, below the Tauc gap or under 0.25 eV in r²SCAN. A nearly gapless cell's index can be a fifth from the others'.", "check_against_measurements": {"summary": "Against measurements on chalcogenide films and glasses, this method's mean error, and its root-mean-square error in a change, were: density 3% low and 4% (32 cases, and 1 with no value); Young's modulus 14% low and 20% (32 cases); index 7% high and 11% (18 cases); dielectric constant κ 4% high and 24% (8 cases, and 2 with no value); Tauc gap 22% low and 29% (27 cases). Over amorphous materials of all sorts, they were 1% high and 2% for 50 bond lengths, and 1% high and 13% for 53 coordination numbers. Between like materials the Tauc gap did no better than predicting no change. There were too few cases to judge dielectric constant κ. No formation energy or thermal conductivity was compared.", "properties": {"density": {"bar": "met", "least_change_taken_as_resolved": "10%"}, "Young's modulus": {"bar": "missed, with an error in a change of 20%, against a bar of 13% and 44% for predicting no change", "least_change_taken_as_resolved": "22%"}, "refractive index": {"bar": "missed, with an error in a change of 11%, against a bar of 3.5% and 22% for predicting no change", "least_change_taken_as_resolved": "13%"}, "mean bond length": {"bar": "missed, with an error in a change of 2.7% among films, against a bar of 2% and 22% for predicting no change", "least_change_taken_as_resolved": "4%"}, "mean coordination number": {"bar": "missed, with an error in a change of 13% (15% among films), against a bar of 10% and 69% for predicting no change", "least_change_taken_as_resolved": "17%"}}, "failed": {"Tauc gap, between like materials": "an error in a change of 29%, against a bar of 9% and 24% for predicting no change"}}, "atoms_in_the_cell": {"Ge": 22, "Se": 15, "Te": 63}, "density_g_per_cm3": 5.385, "youngs_modulus_gpa": 23.254, "mean_coordination": 2.56, "mean_bond_length_angstrom": 2.654, "formation_energy_ev_per_atom": 0.026, "bulk_modulus_gpa": 17.35, "shear_modulus_gpa": 9.108, "failures": [], "structure_from_the_learned_potential": {"cubic_cell_side_angstrom": 14.981, "positions_angstrom": {"Ge": [[8.92, 10.491, 6.486], [10.138, 9.795, 4.269], [6.763, 5.261, 1.159], [3.057, 5.746, 5.778], [9.713, 12.206, 3.522], [4.264, 5.525, 0.993], [6.767, 2.242, 3.418], [1.886, 7.973, 6.079], [3.958, 5.402, 12.371], [11.33, 2.063, 7.123], [7.093, 14.562, 5.987], [0.768, 4.766, 2.388], [14.523, 9.69, 8.093], [12.68, 9.088, 11.108], [4.959, 2.451, 7.469], [13.735, 1.821, 3.031], [14.828, 3.715, 5.969], [4.397, 9.325, 1.455], [5.678, 13.08, 11.955], [10.805, 7.899, 8.217], [2.132, 2.082, 11.315], [1.733, 13.69, 12.606]], "Se": [[11.911, 3.304, 3.065], [14.893, 7.465, 7.321], [3.347, 4.104, 14.323], [14.406, 5.361, 4.288], [10.057, 14.658, 10.421], [3.128, 7.536, 0.469], [2.845, 0.737, 13.194], [7.052, 4.645, 3.461], [2.069, 3.867, 6.889], [4.025, 0.366, 8.547], [14.879, 9.795, 10.417], [14.638, 14.391, 11.686], [11.866, 7.033, 10.147], [11.348, 6.488, 1.787], [14.64, 1.471, 5.211]], "Te": [[7.067, 12.562, 3.476], [13.091, 10.385, 2.015], [4.179, 3.548, 10.568], [7.255, 11.632, 10.437], [8.991, 1.274, 4.311], [5.743, 1.573, 1.115], [5.405, 12.759, 7.435], [3.347, 12.331, 11.038], [10.18, 12.39, 0.921], [3.261, 4.576, 3.287], [9.372, 7.499, 13.002], [0.381, 5.479, 10.394], [0.484, 2.473, 1.226], [2.896, 10.88, 2.937], [11.824, 1.442, 9.748], [1.199, 8.735, 3.745], [10.989, 6.186, 6.214], [11.765, 1.643, 13.827], [8.373, 8.809, 8.456], [11.961, 10.21, 7.754], [9.001, 11.052, 12.597], [6.126, 8.257, 3.043], [5.493, 5.973, 6.558], [9.815, 4.8, 13.228], [13.732, 14.73, 14.216], [3.688, 13.495, 1.415], [4.683, 9.959, 13.953], [4.92, 1.221, 4.952], [8.946, 3.524, 7.437], [11.14, 11.188, 10.719], [12.792, 5.414, 14.96], [3.395, 9.351, 7.711], [6.381, 10.776, 5.663], [7.175, 5.603, 10.034], [0.529, 11.782, 6.839], [6.305, 6.693, 12.411], [8.94, 0.32, 12.674], [13.507, 11.468, 13.858], [6.223, 0.621, 12.028], [9.393, 12.989, 7.344], [2.132, 14.504, 3.508], [13.33, 8.673, 13.561], [2.135, 7.182, 11.699], [9.055, 7.4, 4.584], [7.723, 7.656, 0.67], [12.728, 14.502, 2.31], [10.786, 8.945, 1.226], [12.703, 9.451, 4.678], [13.075, 4.082, 7.892], [10.326, 1.614, 1.746], [0.013, 3.419, 12.119], [6.194, 12.237, 14.41], [4.0, 6.883, 8.815], [7.356, 1.339, 8.273], [1.574, 0.751, 9.115], [14.841, 12.955, 3.428], [9.466, 3.967, 10.467], [7.447, 3.324, 14.539], [13.592, 13.48, 7.79], [0.203, 6.613, 0.635], [11.491, 13.377, 5.591], [1.177, 12.283, 14.781], [8.151, 14.362, 0.952]]}}, "structure_relaxed_by_dft": {"cubic_cell_side_angstrom": 14.943, "positions_angstrom": {"Ge": [[8.912, 10.454, 6.339], [10.095, 9.667, 3.957], [6.938, 5.258, 1.133], [3.095, 5.655, 5.721], [9.718, 12.205, 3.378], [4.42, 5.477, 1.088], [6.787, 2.298, 3.409], [1.89, 7.842, 6.03], [3.958, 5.381, 12.413], [11.302, 2.067, 7.069], [7.086, 14.51, 5.849], [0.839, 4.749, 2.371], [14.479, 9.614, 8.069], [12.46, 9.092, 11.078], [4.868, 2.388, 7.531], [13.604, 1.85, 3.132], [14.824, 3.71, 6.004], [4.38, 9.329, 1.479], [5.533, 13.101, 11.766], [10.639, 7.839, 8.148], [2.044, 2.137, 11.377], [1.742, 13.71, 12.666]], "Se": [[11.715, 3.254, 3.219], [14.828, 7.388, 7.279], [3.387, 4.077, 14.394], [14.462, 5.351, 4.294], [10.054, 14.597, 10.311], [3.21, 7.439, 0.527], [2.824, 0.8, 13.243], [7.401, 4.617, 3.424], [2.117, 3.801, 6.888], [3.756, 0.335, 8.433], [14.683, 9.73, 10.406], [14.533, 14.235, 11.834], [11.746, 7.029, 10.076], [11.518, 6.479, 2.064], [14.584, 1.454, 5.29]], "Te": [[7.03, 12.608, 3.333], [13.172, 10.613, 1.839], [4.098, 3.55, 10.568], [7.146, 11.759, 10.164], [8.959, 1.204, 4.354], [5.744, 1.728, 1.113], [5.465, 12.703, 7.28], [3.17, 12.362, 10.932], [10.073, 12.378, 0.727], [3.33, 4.398, 3.308], [9.348, 7.554, 12.964], [0.347, 5.53, 10.429], [0.4, 2.428, 1.29], [2.777, 10.788, 2.987], [11.849, 1.416, 9.668], [1.2, 8.595, 3.67], [10.841, 6.083, 6.204], [11.7, 1.491, 13.842], [8.294, 8.905, 8.446], [11.937, 10.065, 7.335], [8.884, 11.127, 12.372], [6.122, 8.251, 3.065], [5.501, 6.041, 6.526], [9.915, 4.825, 13.144], [13.72, 14.548, 14.418], [3.688, 13.485, 1.366], [4.655, 9.847, 13.892], [4.918, 1.265, 4.958], [8.797, 3.409, 7.418], [11.145, 11.349, 10.717], [12.787, 5.297, 0.22], [3.324, 9.333, 7.619], [6.341, 10.732, 5.487], [7.114, 5.612, 10.014], [0.636, 11.748, 7.07], [6.325, 6.639, 12.442], [8.956, 0.351, 12.561], [13.472, 11.288, 13.973], [6.24, 0.656, 11.825], [9.324, 13.008, 7.237], [2.2, 14.577, 3.561], [13.22, 8.512, 13.49], [2.195, 7.204, 11.67], [8.893, 7.405, 4.685], [7.805, 7.718, 0.692], [12.64, 14.477, 2.408], [10.954, 8.921, 1.293], [12.574, 9.189, 4.717], [13.04, 4.069, 7.906], [10.238, 1.53, 1.703], [14.932, 3.523, 12.227], [6.118, 12.181, 14.174], [4.042, 6.892, 8.81], [7.248, 1.137, 8.211], [1.377, 0.861, 9.183], [14.876, 13.057, 3.586], [9.427, 3.968, 10.362], [7.556, 3.36, 14.36], [13.576, 13.499, 7.887], [0.282, 6.508, 0.476], [11.646, 13.495, 5.771], [1.459, 12.332, 14.908], [8.074, 14.379, 0.828]]}}, "run_times": ["melt and quench on a learned NEP in LAMMPS, and an anneal on PET-MAD-S 1.6, 6 runs (100 atoms): 629 to 1,076 s each on 4 vCPUs (AMD EPYC, Intel Xeon).", "r²SCAN+rVV10 relaxation in VASP, 6 runs (100 atoms): 776 to 4,186 s each on 16 vCPUs (AMD EPYC, Intel Xeon).", "r²SCAN response to a field in VASP, 3 runs (100 atoms): 2,755 to 3,940 s each on 16 vCPUs (AMD EPYC).", "r²SCAN+rVV10 force constants in VASP, 3 runs (100 atoms): 751 to 841 s each on 16 vCPUs (AMD EPYC).", "r²SCAN+rVV10 elastic constants in VASP, 6 runs (100 atoms): 1,224 to 1,785 s each on 16 vCPUs (AMD EPYC).", "HSE06 levels in VASP, 4 runs (100 atoms): 181 to 327 s each on 16 vCPUs (AMD EPYC).", "r²SCAN optical spectrum in VASP, 4 runs (100 atoms): 449 to 1,029 s each on 16 vCPUs (AMD EPYC, Intel Xeon).", "r²SCAN response to a field in VASP, with no result: 4,227 s on 16 vCPUs (Intel Xeon)."]}